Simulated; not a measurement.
{"formula": "Ti4GeSi7", "space_group": "P-1", "property": "vacancy", "of": {"defect": "Ti vacancy", "site": ["Ti", "2i", 0.0044, 0.2903, 0.4467], "charge": 0}, "method": {"name": "r²SCAN supercell, relaxed in a fixed cell", "program": "dft", "known_error": "In 25 pure metals the vacancy's energy was 0.3 eV from the measured one on average and up to 1.1 eV off; no alloy or metallic compound was checked, and of magnetic compounds only two oxides, whose O vacancies were 0.3 and 0.9 eV too high."}, "notes": ["It is in a supercell of 96 atoms that repeats every 11.2 Å.", "In the compound the chemical potential of Ti is at most its element's, and wherever it is lower, the vacancy costs less by as much.", "An element's sites are numbered in the order in which the structure lists them."], "structure": {"cell": {"a": 7.152, "b": 7.91, "c": 7.931, "alpha": 89.77, "beta": 63.2, "gamma": 63.12}, "sites": [["Ti", "2i", 0.0044, 0.2903, 0.4467], ["Ti", "2i", 0.2472, 0.7085, 0.0511], ["Ti", "2i", 0.2579, 0.29, 0.9482], ["Ti", "2i", 0.4922, 0.7085, 0.553], ["Ge", "2i", 0.0746, 0.3806, 0.7202], ["Si", "2i", 0.062, 0.9993, 0.6249], ["Si", "2i", 0.175, 0.6223, 0.7817], ["Si", "2i", 0.1875, -0.0003, 0.8752], ["Si", "2i", 0.3129, 0.9994, 0.1247], ["Si", "2i", 0.3279, 0.3776, 0.2205], ["Si", "2i", 0.4295, 0.6127, 0.2782], ["Si", "2i", 0.4366, 0.0002, 0.3748]], "relaxed_in": "r²SCAN", "starting_structure": "an ordered model of a disordered alloy, made by putting other elements into a structure from the Materials Project or the Crystallography Open Database and relaxing it with the learned potential PET-OMat"}, "values": {"formation_energy_with_its_atom_put_in_its_element_eV": 2.78, "the_same_with_no_atom_moved_eV": 3.21, "element_as": "ω-Ti (space group P6/mmm, lower in r²SCAN than its usual form)", "change_of_net_moment_muB": 0.0}, "ground_state": {"method": "r²SCAN", "program": "dft", "energy_above_hull_meV_per_atom": 21, "magnetic_order": "none"}, "notes_on_the_results": {"notes": ["Of the sites that DFT relaxed, the cheapest is Ti1.", "Relaxing moves the nearest atoms: 8 Si by 0.09 Å inwards on average; 2 Ge by 0.14 Å inwards on average.", "A learned potential (PET-OMat) gave DFT its first guesses, and found no other low minimum by pushing the atoms around this vacancy. Also relaxed: Ti4, 0.02 eV higher (its largest move is Si's 0.21 Å); Ti3, 0.02 eV higher (its largest move is Ge's 0.19 Å); Ti2, 0.03 eV higher (its largest move is Si's 0.20 Å)."]}, "run_times": {"this_property": ["The learned potential PET-OMat, relaxations of a supercell with a vacancy (95 atoms, 4 defect positions): 65 s on 16 vCPUs (Intel Xeon).", "r²SCAN relaxation in a fixed cell, 5 runs (12 k-points): from 62 s (96 atoms, 4 steps) to 1.7 min (95 atoms, 6 steps) on 16 vCPUs (AMD EPYC), summing to 6.9 min.", "r²SCAN single point, 18 runs: from 8 s (24 atoms, 48 k-points) to 6.6 min (95 atoms, 100 k-points) on 16 vCPUs (AMD EPYC), summing to 42 min.", "Together these used 13 vCPU-hours.", "Its runs, timed or not, include those on the perfect crystal, but not any shared ones behind its element's energy."]}}